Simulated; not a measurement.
{"formula": "CsRbSiTe2Se", "space_group": "C2/m", "property": "effective masses", "method": {"name": "r²SCAN+rVV10 without spin–orbit coupling or phonons, as the bare bands' conductivity masses, averaged over each edge's carriers at 300 K", "program": "The DFT code and BoltzTraP2 26.3.1", "known_error": "In our tests against HSE06 with spin–orbit coupling, r²SCAN's mean masses were 8% off for the electrons of 12 semiconductors and 13% off for the holes of nine, which were mostly too light."}, "notes": ["A carrier's mass is the harmonic mean over directions.", "The distance to the next band is the least at one k-point, among the states within 0.1 eV of the edge.", "Spin–orbit coupling on its heavy atoms can change the masses markedly.", "Coordinates of k are in the reciprocal axes of the conventional cell.", "The remaining notes are on the crystal's structure and ground state.", "The gap in r²SCAN+rVV10 is typically 20 to 30% too narrow, by our tests.", "With spin–orbit coupling a gap in r²SCAN+rVV10 is usually too narrow, so it needn't be nearer the real one than the gap without."], "values": {"electron_mass_mₑ": 1.0, "electron_masses_by_direction_mₑ": {"at 12° from [101]": 0.72, "along b": 0.97, "at 10° from [10−1]": 2.0}, "electron_density_of_states_mass_mₑ": 1.1, "effective_density_of_conduction_states_at_300_K_per_cm3": 2.7e+19, "conduction_bottom_at": "zone-boundary point k = (1, 0, −0.5)", "distance_to_the_next_conduction_band_eV": 0.69, "hole_mass_mₑ": 1.9, "hole_masses_by_direction_mₑ": {"along b": 1.1, "at 13° from the normal to the ab plane": 2.0, "at 13° from a": 6.0}, "hole_density_of_states_mass_mₑ": 3.5, "effective_density_of_valence_states_at_300_K_per_cm3": 1.7e+20, "valence_top_at": "zone-boundary point k = (1, 0, −0.5)", "distance_to_the_next_valence_band_eV": 0.0}, "structure": {"cell": {"a": 14.85, "b": 7.48, "c": 10.822, "beta": 127.56}, "sites": [["Cs", "4i", 0.2175, 0, 0.8313], ["Rb", "4i", 0.4167, 0, 0.6499], ["Si", "4i", 0.1117, 0, 0.1768], ["Te", "4i", 0.1045, 0, 0.3971], ["Te", "4i", 0.303, 0, 0.246], ["Se", "4g", 0, 0.2326, 0]], "relaxed_in": "r²SCAN+rVV10", "starting_structure": "a calculated one from the Open Quantum Materials Database"}, "ground_state": {"method": "r²SCAN+rVV10", "program": "dft", "energy_above_hull_meV_per_atom": 6, "magnetic_order": "none"}, "run_times": {"this_property": ["r²SCAN+rVV10 single point with band energies, 6 runs (12 atoms, 24 k-points): from 8 s (bands at 37 k-points) to 57 s (bands at 320 k-points) on 16 vCPUs (Intel Xeon), summing to 2.6 min.", "r²SCAN+rVV10 single point with band energies (12 atoms, 24 k-points, bands at 1 k-point): 15 s on 4 vCPUs (Intel Xeon).", "BoltzTraP2, band interpolation and Boltzmann transport (12 atoms, 6 bands, 541 irreducible k-points): 18 s on 4 vCPUs (Intel Xeon).", "Together these used 44 vCPU-minutes."]}}